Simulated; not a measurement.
{"formula": "Ga2AsP", "space_group": "I-42d", "property": "vacancy", "of": {"defect": "As vacancy", "charge": 0}, "method": {"name": "r²SCAN supercell, relaxed in a fixed cell", "program": "dft", "known_error": "In 25 pure metals the vacancy's energy was 0.3 eV from the measured one on average and up to 1.1 eV off, and five vacancies other than O's in compounds with a gap were 0.2 to 1.1 eV too low; no alloy or metallic compound was checked, and of magnetic compounds only two oxides, whose O vacancies were 0.3 and 0.9 eV too high."}, "notes": ["It is in a supercell of 64 atoms that repeats every 11.1 Å.", "In the compound the chemical potential of As is at most its element's, and wherever it is lower, the vacancy costs less by as much.", "Only the neutral defect was calculated, though in a crystal with a gap a charged one may cost less.", "The remaining notes are on the crystal's structure and ground state.", "The gap in r²SCAN is typically 20 to 30% too narrow, by our tests."], "structure": {"cell": {"a": 5.558, "c": 11.104}, "sites": [["Ga", "8d", 0.2621, 0.25, 0.125], ["As", "4a", 0, 0, 0], ["P", "4b", 0, 0, 0.5]], "relaxed_in": "r²SCAN", "starting_structure": "a calculated one from the Alexandria database"}, "values": {"formation_energy_with_its_atom_put_in_its_element_eV": 3.97, "the_same_with_no_atom_moved_eV": 4.21, "element_as": "black As (space group Cmce, not its usual form)", "change_of_net_moment_muB": 1.0}, "ground_state": {"method": "r²SCAN", "program": "dft", "energy_above_hull_meV_per_atom": 3, "magnetic_order": "none"}, "notes_on_the_results": {"notes": ["Relaxing moves the nearest atoms: 4 Ga by 0.22 Å inwards on average.", "The crystal's gap in r²SCAN is 1.65 eV, and the vacancy leaves 1.0 electrons in it, about 0.8 eV above the valence band, and 5.0 empty states in it, about 1.2 eV above the valence band (from 0.7 to 1.6 eV in this cell).", "A learned potential (PET-OMat) gave DFT its first guess, and found no other low minimum by pushing the atoms around this vacancy.", "The remaining notes are on the crystal's structure and ground state.", "An estimate puts this formula's other structure higher. It rests on a stored DFT result in the DFT code's r²SCAN+rVV10, shifted by a fit to the scale of the DFT code's r²SCAN. Only the shift depends on a structure that a learned potential relaxed."]}, "run_times": {"this_property": ["The learned potential PET-OMat, relaxations of a supercell with a vacancy (63 atoms, 1 defect position): 50 s on 16 vCPUs (AMD EPYC).", "r²SCAN relaxation in a fixed cell, 3 runs (9 k-points): from 32 s (64 atoms, 5 steps) to 52 s (63 atoms, 4 steps) on 16 vCPUs (AMD EPYC), summing to 2.1 min.", "r²SCAN single point, 4 runs (63 atoms, spin-polarised): from 40 s (9 k-points) to 65 s (16 k-points) on 16 vCPUs (AMD EPYC), summing to 3.5 min.", "r²SCAN single point, 2 runs (8 atoms): 8 s (72 k-points) and 13 s (128 k-points) on 4 vCPUs (AMD EPYC).", "Together these used 1.7 vCPU-hours.", "Its runs, timed or not, include those on the perfect crystal, but not any shared ones behind its element's energy."]}}